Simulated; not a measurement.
{"formula": "Nb0.75Gd0.25B2", "space_group": "P6/mmm", "property": "random alloy", "of": {"alloy": "Nb1-xGdxB2", "x": 0.25}, "method": {"name": "r²SCAN on a special quasirandom cell of 60 atoms, at 0 K and without the entropy of mixing", "program": "The DFT code, and icet 4.0 for the arrangement", "known_error": "We have no test on such alloys, and in our tests on eight alloys of two metals, the mixing energy missed the measured or fitted one by 17 meV per atom on average, and by 48 in Cu–Au."}, "notes": ["The distances are means over each shared site's 12 nearest atoms.", "The formation energy is relative to bcc Nb, ferromagnetic hcp Gd and α-rhombohedral B."], "structure": {"cell": {"a": 3.136, "c": 3.481}, "sites": [[{"Nb": 0.75, "Gd": 0.25}, "1a", 0, 0, 0], ["B", "2d", "1/3", "2/3", 0.5]], "relaxed_in": "r²SCAN", "starting_structure": "one between the relaxed NbB2 and GdB2, both begun in the structure of NbB2, which is a calculated one from the Materials Project"}, "values": {"mixing_energy_meV_per_atom": -6.7, "interaction_parameter_eV_per_shared_site": -0.108, "formation_energy_eV_per_atom": -0.702, "net_spin_moment_μB_per_atom": 0.57, "mean_sizes_of_spin_moments_in_atomic_spheres_μB": {"Gd": 6.89}, "density_g_per_cm3": 7.32, "volume_Å3_per_atom": 9.88, "volume_above_vegards_law_percent": -1.0, "mean_nearest_neighbour_distances_Å": {"Nb–B": 2.5, "Gd–B": 2.55}}, "ground_state": {"method": "r²SCAN", "program": "dft", "energy_above_hull_meV_per_atom": 58}, "notes_on_the_results": {"notes": ["Among measured and predicted phases the hull is of Nb2B3 (Cmcm), GdB4 (P4/mbm) and GdNbB4 (P6/mmm), and lies 65 meV per atom below the end members in this structure, from which the mixing energy is taken.", "The mixing energy takes the end members on the cell's own k-points, and would be −6.8 meV per atom with them on their usual meshes. In our tests on small cells of metals, the k-points left errors of up to 4 meV per atom in the mixing energy.", "The cell's spins were started in the ferromagnetic order that was found for GdB2. No other start was tried, so a lower state may exist, and a real alloy's spins may be disordered. The mixing energy is taken from each end member's own lowest state, which for NbB2 has no moments.", "The structure is the supercell's average, in NbB2's symmetry, and the atoms lie up to 0.12 Å from its sites. A learned potential took the relaxation's first steps, and DFT finished it."]}, "run_times": {"this_property": ["r²SCAN single point, 5 runs (3 atoms): from 2 s (11×11×11 k-mesh, light settings) to 19 s (3,600 k-points) on 4 vCPUs (AMD EPYC), summing to 31 s.", "r²SCAN relaxation, 2 runs (3 atoms, 6 steps): 4 s (1,584 k-points) and 8 s (8,820 k-points) on 4 vCPUs (AMD EPYC).", "r²SCAN single point with band energies (3 atoms, 2,028 k-points, bands at 540 k-points): 6 s on 4 vCPUs (AMD EPYC).", "The learned potential PET-OMat, first guess at the structure, which DFT may not use (3 atoms): 10 s on 4 vCPUs (AMD EPYC).", "r²SCAN single point, 18 runs (spin-polarised): from 5 s (3 atoms, 294 k-points) to 22 s (6 atoms, 1,176 k-points) on 4 vCPUs (Intel Xeon), summing to 3.0 min.", "r²SCAN single point, 7 runs (spin-polarised): from 3 s (12 atoms, 324 k-points, light settings) to 8.9 min (60 atoms, 180 k-points) on 16 vCPUs, summing to 10 min.", "r²SCAN relaxation, 5 runs (spin-polarised): from 8 s (3 atoms, 448 k-points, 2 steps) to 16 s (6 atoms, 605 k-points, 6 steps) on 4 vCPUs (Intel Xeon), summing to 60 s.", "r²SCAN relaxation, 7 runs (spin-polarised): from 5 s (6 atoms, 1,176 k-points, 4 steps) to 2.4 min (60 atoms, 80 k-points, 6 steps) on 16 vCPUs, summing to 3.6 min.", "r²SCAN single point with band energies (3 atoms, 20×20×20 k-mesh, bands at 414 k-points, spin-polarised): 40 s on 4 vCPUs (Intel Xeon).", "The learned potential PET-OMat, relaxations of the shaken end members, with the choice of their supercell (60 atoms): 27 s on 4 vCPUs (Intel Xeon).", "icet and the learned potential PET-OMat, search for a special quasirandom structure, and its relaxation to start DFT from (60 atoms): 28 s on 4 vCPUs (Intel Xeon).", "Together these used 4.2 vCPU-hours.", "Its runs, timed or not, include those on its pure end members."]}}